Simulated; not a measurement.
{"formula": "GdH3", "space_group": "P6_3/mmc", "property": "surface energy and work function", "of": {"face": "(1 0 -1 1)", "termination": "Gd, with 2 H at 0.50 Å beneath it as cut"}, "method": {"name": "r²SCAN on a slab", "program": "dft", "known_error": "In our r²SCAN tests on four faces of Fe and Ni, work functions were 0.25 to 1.0 eV too low, and Fe's mean surface energy matched measurement; other magnets' are untested."}, "notes": ["The slab was started in the crystal's magnetic order, and no other was tried at the face.", "The surface stress is rough: in our test on one face of a metal, it went from 0.8 to 1.9 N/m with the mesh and the thickness.", "The moments are sizes, for each element's outermost atoms, however deep those lie. Each is within a sphere whose radius is about 0.4 of its atom's shortest bond, so a change in that bond at the face changes the value by that alone.", "The cut breaks 36.2 Gd–H (2.15 to 2.39 Å) and 14.5 Gd–Gd (3.72 Å) bonds per nm², for the two new faces together.", "The slab is bare and stoichiometric. A learned potential (PET-OMat, with Tb for Gd) chose its cut and starting positions, from which r²SCAN relaxed it. A reconstruction may have been missed, and no other thickness was tried.", "The remaining notes are on the crystal's structure and ground state.", "A real form can lie above another if it is made at high pressure or temperature. DFT can also misrank two forms, as r²SCAN puts rutile above anatase, and hcp Co above bcc.", "r²SCAN can choose the wrong magnetic order, or give one to a crystal that really has none."], "caution": "Some of these results are doubtful; see the notes after them.", "structure": {"cell": {"a": 3.72, "c": 6.701}, "sites": [["Gd", "2c", "1/3", "2/3", 0.25], ["H", "2b", 0, 0, 0.25], ["H", "4f", "1/3", "2/3", 0.5931]], "relaxed_in": "r²SCAN", "starting_structure": "a calculated one from the Materials Project", "slab": {"atoms": 128, "thickness_A": 11.6, "surface_cell": {"a": 7.44, "b": 14.87, "gamma": 90.0}}}, "values": {"surface_energy_J_per_m2": 0.98, "work_function_eV": null, "tensile_surface_stress_averaged_over_directions_N_per_m": 2.0, "outer_atoms_move_out_from_slab_middle_A": {"Gd": -0.1}, "moment_within_spheres_of_topmost_atoms_μB": {"Gd": 6.77}, "their_moment_within_spheres_in_the_crystal_μB": {"Gd": 6.81}}, "ground_state": {"method": "r²SCAN", "program": "dft", "energy_above_hull_meV_per_atom": 6, "magnetic_order": "antiferromagnetic", "kind_of_order_is_decided_in_this_method": false}, "notes_on_the_results": {"notes": ["The crystal has next to no gap, but the slab has one of 1.32 eV, and its Fermi level is taken at the middle of that. So its levels are unreliable, and aren't given as values.", "Relaxing forms new H–H bonds of 2.13 Å.", "It moves H atoms by up to 1.7 Å, so the values are of a face that has rearranged, and may no longer end as it was cut.", "The remaining notes are on the crystal's structure and ground state.", "The crystal lies 6 meV per atom above another structure of this formula, a measured one (COD 1520968) in space group P-3c1.", "The magnetic order is undecided, since the lowest states are too close to rank with confidence.", "In r²SCAN, a gap as narrow as this crystal's is often half the real one, or less."]}, "run_times": {"this_property": ["The learned potential PET-OMat, first guess at the structure, which DFT may not use (32 atoms): 9 s on 4 vCPUs (Intel Xeon).", "The learned potential PET-OMat, screening and relaxations of candidate slabs, 5 runs: from 8 s (at most 96 atoms) to 7.0 min (at most 200 atoms, 4 faces) on 16 vCPUs, summing to 15 min.", "r²SCAN relaxation in a fixed cell, 3 runs (spin-polarised, cell with vacuum): from 36 s (64 atoms, 30 k-points, 5 steps) to 67 s (128 atoms, 15 k-points, 4 steps) on 16 vCPUs (AMD EPYC), summing to 2.6 min.", "r²SCAN single point, 6 runs (spin-polarised): from 38 s (32 atoms, 792 k-points) to 8.8 min (32 atoms, 736 k-points) on 16 vCPUs, summing to 18 min.", "r²SCAN single point with band energies, 3 runs (spin-polarised, cell with vacuum): from 92 s (64 atoms, 72 k-points, bands at 16 k-points) to 5.6 min (128 atoms, 32 k-points, bands at 14 k-points) on 16 vCPUs (AMD EPYC), summing to 9.2 min.", "Together these used 12 vCPU-hours.", "These runs were for 3 cuts of its faces together."]}}